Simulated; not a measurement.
{"formula": "C18H12Br2", "space_group": "P2_1/c", "property": "band gap under pressure", "method": {"name": "r²SCAN+rVV10, from cells of slightly less and more volume with the shape and atoms relaxed, at 0 K", "program": "dft", "known_error": "In our tests of r²SCAN on nine mostly stiff crystals without moments, the gap's dE/d ln V was on average 1.0 eV from the measured one and its dE/dP 7 meV per GPa, though a soft crystal's error per GPa can be many times that."}, "notes": ["Its molecules, chains or layers are only weakly bound to one another, so the modulus, and any slope per GPa, is rough."], "caution": "The crystal's structure or ground state is in some doubt; see the notes after the results.", "structure": {"cell": {"a": 5.23, "b": 17.212, "c": 8.787, "beta": 121.05}, "sites": [["C", "4e", 0.0034, 0.0012, 0.084], ["C", "4e", 0.1938, 0.5553, 0.4232], ["C", "4e", 0.2212, 0.5558, 0.701], ["C", "4e", 0.2569, 0.58, 0.2845], ["C", "4e", 0.3207, 0.5807, 0.8723], ["C", "4e", 0.3392, 0.5896, 0.602], ["C", "4e", 0.351, 0.171, 0.6521], ["C", "4e", 0.4443, 0.1469, 0.8248], ["C", "4e", 0.4631, 0.1393, 0.5532], ["H", "4e", 0.1336, 0.5451, 0.1647], ["H", "4e", 0.1948, 0.6411, 0.2491], ["H", "4e", 0.2337, 0.5561, 0.9499], ["H", "4e", 0.3513, 0.1728, 0.8982], ["H", "4e", 0.386, 0.16, 0.4199], ["H", "4e", 0.4955, 0.5761, 0.3322], ["Br", "4e", 0.0625, 0.248, 0.051]], "relaxed_in": "r²SCAN+rVV10", "starting_structure": "a measured one from the Crystallography Open Database"}, "values": {"gap_slope_with_pressure_meV_per_GPa": -133, "gap_slope_with_log_volume_eV": 1.77, "least_direct_gap_slope_with_log_volume_eV": 1.74, "hydrostatic_bulk_modulus_GPa": 13.3}, "ground_state": {"method": "r²SCAN+rVV10", "program": "dft", "energy_above_hull_meV_per_atom": 167, "band_gap_eV": 1.52, "magnetic_order": "none"}, "notes_on_the_results": {"notes": ["With 2% less and more volume (steps of 0.02 in ln V), and the shape and atoms relaxed, the pressure changes by +0.29 and −0.24 GPa, which is a bulk modulus of 13.3 GPa. Each 1% of volume changes a by 0.45%, b by 0.29% and c by 0.34%, and the angles too.", "The r²SCAN+rVV10 gap changes by −36 meV when squeezed and by +35 meV when stretched, so dE/d ln V is 1.77 eV and dE/dP is −133.0 meV per GPa.", "The least direct gap changes by −36 meV when squeezed and by +34 meV when stretched, so its dE/d ln V is 1.74 eV and its dE/dP is −130.6 meV per GPa.", "The remaining notes are on the crystal's structure and ground state.", "In our tests on crystals of molecules, so narrow a gap in r²SCAN+rVV10 was typically 25 to 40% narrower than HSE06's, which may itself be too narrow."]}, "run_times": {"this_property": ["r²SCAN+rVV10 relaxation in a fixed cell, 9 runs (64 atoms, 72 k-points): from 34 s (2 steps) to 2.3 min (10 steps) on 16 vCPUs (Intel Xeon), summing to 12 min.", "r²SCAN+rVV10 single point with band energies, 3 runs (64 atoms, 18 k-points): from 24 s to 49 s (both of those: bands at 57 k-points) on 16 vCPUs (Intel Xeon), summing to 1.7 min.", "Together these used 3.7 vCPU-hours."]}}